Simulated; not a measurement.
{"formula": "C17H16BrClN2Pt", "space_group": "P-1", "property": "relaxed structure and formation energy", "method": {"name": "r²SCAN+rVV10", "program": "dft", "known_error": "On molecular and organic crystals with hydrogen in our tests, none with a Hubbard U, it put 14 formation energies 0.1 eV per atom below their measured enthalpies, and made volumes 5% too small, on average. Its competing phases and elements may have used any of our builds. Put on one zero, their energies agreed within 0.13 meV per atom in nine of ten, but about one magnetic run in fifty ended in another state."}, "notes": ["DFT took every step of the relaxation. No distortion of lower symmetry was looked for, except any that an order of spins or orbitals brings, so the crystal may be unstable against one.", "The values with spin–orbit coupling rest on a further run, with no atom moved. All the others leave it out.", "The hull is built from a list of measured and predicted phases of these elements, in the same method. Most of those were relaxed by a learned potential and then loosely by DFT, which in a few left the potential's cell as it was.", "In our tests the cohesive energies of 22 transition metals missed by 0.4 eV per atom on average, and a compound carries its elements' errors in proportion.", "The formation energy leaves out zero-point energy, which matters with so much hydrogen.", "The cohesive energy is relative to free atoms, and not to free molecules.", "An organic compound can lie far above the hull and still keep, since its bonds change only over high barriers.", "The groups are judged by their atoms' distances, and leave out bonds to metals.", "A label such as N1 counts that element's sites, in the structure's order.", "Our list of phases has no other structure of this formula, so none was compared.", "In a crystal of molecules, the gap in r²SCAN+rVV10 was typically 35 to 45% narrower than by G₀W₀ in our tests.", "With spin–orbit coupling a gap in r²SCAN+rVV10 is usually too narrow, so it needn't be nearer the real one than the gap without."], "caution": "Some of these results are doubtful; see the notes after them.", "values": {"formation_energy_eV_per_atom": -0.032, "energy_above_hull_meV_per_atom": 242, "cohesive_energy_eV_per_atom": 4.95, "band_gap_eV": 2.81, "gap_is_direct": false, "least_direct_gap_eV": 2.86, "density_g_per_cm3": 2.27, "volume_Å3_per_atom": 10.76, "magnetic_order": "none", "formation_energy_with_spin_orbit_eV_per_atom": -0.03, "band_gap_with_spin_orbit_eV": 2.61, "least_direct_gap_with_spin_orbit_eV": 2.65, "covalent_groups_of_non_metals_per_formula_unit": {"C13H9BrN2": 1, "C4H7": 1}, "dimensions_of_bonding": 0, "is_polar": false, "nearest_neighbours_Å": {"H–C": 1.08, "N–C": 1.34, "C–C": 1.36, "C–Br": 1.9, "Pt–C": 2.08, "Pt–Cl": 2.38}, "neighbours": {"N1": "3 C (2 at 1.37 and 1 at 1.39 Å)", "N2": "2 C at 1.34 and 1.38 Å (107° apart) and 1 Pt at 2.09 Å", "H1, H2, H3, H4, H5, H6, H7, H8, H9, H10, H11, H12, H13, H14, H15 and H16": "1 C at 1.08 to 1.09 Å", "Pt": "3 C (2 at 2.08 and 1 at 2.10 Å), 1 N at 2.09 Å and 1 Cl at 2.38 Å", "C1, C2, C4, C7, C10, C13 and C16": "1 H at 1.08 to 1.09 Å and 2 C at 1.36 to 1.41 Å (C–C–C 118 to 121°)", "C3 and C6": "1 H at 1.08 Å, 1 C at 1.36 to 1.38 Å and 1 N at 1.37 Å (C–C–N 106 to 119°)", "C5": "2 N at 1.34 and 1.39 Å and 1 C at 1.40 Å", "C8 and C15": "2 H at 1.08 to 1.09 Å (116° apart), 1 C at 1.43 Å and 1 Pt at 2.08 to 2.10 Å (C–C–Pt 69 to 70°)", "C9": "1 N at 1.38 Å and 2 C at 1.38 and 1.46 Å", "C11": "3 C (2 at 1.40 and 1 at 1.46 Å)", "C12": "2 C at 1.39 Å (121° apart) and 1 Br at 1.90 Å", "C14": "3 C (2 at 1.43 and 1 at 1.49 Å) and 1 Pt at 2.08 Å", "C17": "3 H at 1.09 Å and 1 C at 1.49 Å", "Br": "1 C at 1.90 Å", "Cl": "1 Pt at 2.38 Å"}, "lowest_mixture_of_other_formulas": [{"formula": "C", "share_of_atoms": 0.395}, {"formula": "CH4", "space_group": "I-43m", "share_of_atoms": 0.263, "formation_energy_eV_per_atom": -0.258, "structure_is_from": "the Materials Project"}, {"formula": "NH4Br", "space_group": "P-43m", "share_of_atoms": 0.158, "formation_energy_eV_per_atom": -0.6, "structure_is_from": "the Materials Project"}, {"formula": "NH4Cl", "space_group": "P-43m", "share_of_atoms": 0.158, "formation_energy_eV_per_atom": -0.706, "structure_is_from": "the Materials Project"}, {"formula": "Pt", "share_of_atoms": 0.026}], "energy_above_that_mixture_meV_per_atom": 242}, "structure": {"cell": {"a": 8.661, "b": 9.7, "c": 10.466, "alpha": 84.41, "beta": 71.03, "gamma": 79.77}, "sites": [["N", "2i", 0.1879, 0.2121, 0.1033], ["N", "2i", 0.2168, 0.4085, 0.1808], ["H", "2i", 0.1251, 0.8911, 0.233], ["H", "2i", 0.1546, -0.0048, 0.4333], ["H", "2i", 0.1237, 0.5372, 0.8346], ["H", "2i", 0.152, 0.0394, 0.0189], ["H", "2i", 0.1132, 0.608, 0.5788], ["H", "2i", 0.1909, 0.2442, 0.4216], ["H", "2i", 0.1408, 0.7772, 0.4856], ["H", "2i", 0.1977, 0.2887, 0.9018], ["H", "2i", 0.1712, 0.7634, 0.7095], ["H", "2i", 0.3195, 0.3979, 0.4952], ["H", "2i", 0.3976, 0.6192, 0.088], ["H", "2i", 0.4081, 0.7947, 0.2914], ["H", "2i", 0.4319, 0.3531, 0.7414], ["H", "2i", 0.4502, 0.8429, 0.9591], ["H", "2i", 0.4769, 0.2566, 0.5958], ["H", "2i", 0.4967, 0.4141, 0.3411], ["Pt", "2i", 0.19, 0.5512, 0.3261], ["C", "2i", 0.1485, 0.9981, 0.2275], ["C", "2i", 0.1625, 0.0577, 0.3405], ["C", "2i", 0.1612, 0.0763, 0.1099], ["C", "2i", 0.1851, 0.195, 0.3351], ["C", "2i", 0.1967, 0.2743, 0.2143], ["C", "2i", 0.2055, 0.3107, 0.9984], ["C", "2i", 0.1934, 0.6046, 0.8636], ["C", "2i", 0.1797, 0.6647, 0.4887], ["C", "2i", 0.2246, 0.4315, 0.0472], ["C", "2i", 0.22, 0.7312, 0.7925], ["C", "2i", 0.2545, 0.564, 0.9722], ["C", "2i", 0.3113, 0.8159, 0.8283], ["C", "2i", 0.3475, 0.6509, 0.0053], ["C", "2i", 0.3473, 0.6107, 0.4171], ["C", "2i", 0.3785, 0.4616, 0.4077], ["C", "2i", 0.3771, 0.7766, 0.9334], ["C", "2i", 0.4682, 0.704, 0.3372], ["Br", "2i", 0.3457, 0.9891, 0.7303], ["Cl", "2i", 0.0557, 0.3299, 0.7149]], "relaxed_in": "r²SCAN+rVV10", "before_relaxation": {"source": "a measured one from the Crystallography Open Database", "space_group": "P-1", "cell": {"a": 8.818, "b": 9.551, "c": 10.637, "alpha": 87.29, "beta": 73.81, "gamma": 81.25}, "sites": [["N", "2i", 0.1679, 0.2147, 0.0882], ["N", "2i", 0.1987, 0.4096, 0.1785], ["H", "2i", 0.0981, 0.9037, 0.1964], ["H", "2i", 0.1091, 0.0014, 0.3912], ["H", "2i", 0.1316, 0.5562, 0.8432], ["H", "2i", 0.1339, 0.0379, 0.0064], ["H", "2i", 0.141, 0.61, 0.568], ["H", "2i", 0.1541, 0.2329, 0.3985], ["H", "2i", 0.166, 0.765, 0.497], ["H", "2i", 0.196, 0.3031, 0.9016], ["H", "2i", 0.1992, 0.7647, 0.7301], ["H", "2i", 0.329, 0.395, 0.468], ["H", "2i", 0.3907, 0.6185, 0.0909], ["H", "2i", 0.4111, 0.7836, 0.3104], ["H", "2i", 0.4608, 0.3534, 0.7411], ["H", "2i", 0.4635, 0.8237, 0.9746], ["H", "2i", 0.4648, 0.2778, 0.6089], ["H", "2i", 0.473, 0.414, 0.336], ["Pt", "2i", 0.1846, 0.5506, 0.3273], ["C", "2i", 0.1174, 0.9987, 0.197], ["C", "2i", 0.1238, 0.0579, 0.314], ["C", "2i", 0.1389, 0.0771, 0.0853], ["C", "2i", 0.1504, 0.1939, 0.3191], ["C", "2i", 0.1723, 0.2754, 0.2026], ["C", "2i", 0.1932, 0.3145, 0.9905], ["C", "2i", 0.1977, 0.611, 0.8708], ["C", "2i", 0.1979, 0.6598, 0.4894], ["C", "2i", 0.2135, 0.434, 0.0468], ["C", "2i", 0.2384, 0.7341, 0.8029], ["C", "2i", 0.253, 0.5672, 0.979], ["C", "2i", 0.3368, 0.8109, 0.8432], ["C", "2i", 0.3522, 0.6476, 0.0174], ["C", "2i", 0.3542, 0.604, 0.4141], ["C", "2i", 0.3778, 0.4545, 0.3947], ["C", "2i", 0.3952, 0.7697, 0.949], ["C", "2i", 0.4699, 0.6972, 0.337], ["Br", "2i", 0.3942, 0.9777, 0.7484], ["Cl", "2i", 0.0601, 0.3292, 0.6992]]}}, "measured": ["Measured at 100 K: a = 8.818 Å, b = 9.551 Å, c = 10.637 Å, α = 87.29°, β = 73.81° and γ = 81.25° (Organometallics, 2010; COD 4067610). The relaxed volume is 3.9% smaller. In the measured cell, the relaxed fractional coordinates put the farthest atom 0.68 Å from its measured place."], "notes_on_the_results": {"notes": ["The crystal's relaxation moved far from the starting structure.", "The strongest bonds, judged by their lengths, form separate PtC₁₇N₂H₁₆BrCl groups, and the shortest contact between those is H–H at 2.15 Å. Between atoms other than H it is C–C at 3.23 Å.", "Started from a learned potential's guess instead, DFT ends with 58 of the 76 atoms over 0.15 Å from the places that are given, by up to 0.75 Å for H, in a cell that is strained by up to 6%. That is 5 meV higher for all 76 atoms together, though on another k-mesh.", "The formation energy is relative to N₂ molecules, H₂ molecules, fcc Pt, graphite, solid Br₂ and Cl₂ molecules.", "No moments survive from a start with parallel spins.", "The band gap is indirect, from a point near k = (0.11, −0.39, 0.28) to Γ. The least direct gap lies at a point near k = (0.19, −0.11, 0.11). Here k is in the reciprocal axes of the conventional cell."]}, "run_times": {"relaxation_and_ground_state": ["The learned potential PET-MAD, first guess at the structure, which DFT may not use (76 atoms): 51 s on 4 vCPUs (AMD EPYC).", "r²SCAN+rVV10 single point, 3 runs (76 atoms, 12 k-points): from 17 s to 38 s (spin-polarised) on 16 vCPUs (Intel Xeon), summing to 83 s.", "r²SCAN+rVV10 relaxation, 6 runs (76 atoms): from 10 s (18 k-points, 2 steps) to 99 s (48 k-points, 2 steps) on 16 vCPUs, summing to 6.8 min.", "r²SCAN+rVV10 single point with band energies, 2 runs (76 atoms, 12 k-points): 24 s (bands at 69 k-points) and 54 s (bands at 44 k-points) on 16 vCPUs.", "r²SCAN+rVV10+SOC single point with band energies, 2 runs (76 atoms, 12 k-points): 81 s (bands at 16 k-points) and 94 s (with a search for the band edges over many further k-points) on 16 vCPUs (Intel Xeon).", "Together these used 3.4 vCPU-hours."]}}